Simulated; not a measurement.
{"formula": "YAg2SbS4", "space_group": "P2/m", "property": "Bader charges", "method": {"name": "r²SCAN, with Bader's analysis of the density", "program": "our DFT code", "known_error": "In our tests on over 100 crystals, our DFT code's and VASP's mean charges of an element differed by 0.01 e in the median, and by about 0.3 e at most, in perchlorates, where our DFT code's match a calculation with all the electrons."}, "notes": ["Sites are numbered by element in the order of the structure's list, and are given only where an element's atoms differ by 0.05 e or more.", "A Bader charge is not an oxidation state: in a salt it's usually smaller, and in an alloy it also counts how the atoms share the space.", "Our own script averages the atoms' charges, and gives any maximum of the density on a bond between two like atoms of a non-metal or metalloid to those atoms.", "The values leave out spin–orbit coupling.", "The remaining notes are on the crystal's structure and ground state.", "r²SCAN puts Cu's and Ag's filled d levels too high, so such a compound's gap is typically 0.6 to 1.1 eV too narrow, and can close."], "structure": {"cell": {"a": 6.645, "b": 3.972, "c": 6.937, "beta": 110.98}, "sites": [["Ag", "1a", 0, 0, 0], ["Ag", "1f", 0, 0.5, 0.5], ["Y", "1e", 0.5, 0.5, 0], ["Sb", "1g", 0.5, 0, 0.5], ["S", "2m", 0.259, 0, 0.7496], ["S", "2n", 0.2531, 0.5, 0.2466]], "relaxed_in": "r²SCAN", "starting_structure": "a calculated one from the Alexandria database"}, "values": {"mean_charges_e": {"Ag": 0.5, "Y": 2.02, "Sb": 1.27, "S": -1.07}, "charges_of_unlike_sites_e": {"S1": -1.14, "S2": -1.0}, "mean_basin_volumes_Å3": {"Ag": 18.9, "Y": 14.4, "Sb": 19.8, "S": 24.8}}, "ground_state": {"method": "r²SCAN", "program": "our DFT code", "energy_above_hull_meV_per_atom": 53, "magnetic_order": "none"}, "run_times": {"this_property": ["Our DFT code, r²SCAN single point with Bader charges (8 atoms, 240 k-points): 11 s on 4 vCPUs (AMD EPYC)."]}}